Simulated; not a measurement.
{"molecule": "HfCp2F", "what": "The cross section and rate for the ionisation of bis(cyclopentadienyl)fluorohafnium by electrons, with its polarisability, in the gas", "formula": "C10H10FHf", "ligands": {"Cp": "cyclopentadienyl"}, "about": "Each species is calculated as one molecule in vacuum, in its lowest form found. Molecules are chosen to fill series, and some have never been made.", "series": ["The ions of HfFX2, in the gas", "The ions of HfCp2X, in the gas", "The ions of HfCpₙF, in the gas", "The ions of HfCp₃₋ₙFₙ, in the gas", "The ions of HfCp2Fₙ, in the gas"], "method": {"structure": "The lowest form found of the neutral, a doublet, from starts that the learned potential OrbMol-v2 proposed. It was relaxed in ωB97X-D3(BJ), in PySCF.", "cross_section": "The binary-encounter-Bethe (BEB) model of Kim and Rudd (Phys. Rev. A 50, 3954), a formula with no fitted constant, on the binding and kinetic energies of Hartree–Fock orbitals from PySCF 2.15.1. Those are in def2-TZVP. The level with the largest share (100%) of the orbital that ωB97X-D3(BJ)'s ion lacks is moved to ωB97M-V's vertical ionisation energy, as is any that lies above that, and the others keep Hartree–Fock's energies, which are often too deep. The rates depend strongly on those levels, so they're rougher than the peak. It's the total over all the ions that a collision gives, but leaves out excitation followed by autoionisation. Orbitals of like energies are listed together. Atoms beyond Ne have that basis uncontracted, and SBKJC core potentials, after Huo and Kim (Chem. Phys. Lett. 319, 576). Ionisation from those cores is left out.", "on_G₀W₀'s_levels": "The same sum, on ωB97X-D3(BJ)'s orbitals in that basis, with their binding energies from PySCF's G₀W₀ (density-fitted, by analytic continuation), and with no level moved. Each estimates a band of the photoelectron spectrum, without spin–orbit coupling, though beyond about 20 eV a real band often breaks up into satellites. Levels that DFT puts deeper than 40 eV only keep DFT's energies, and are marked so. A level's make-up is Löwdin's, in the free atoms' orbitals. Each spin has levels of its own, which only roughly stand for the ion's multiplets.", "dipole_and_polarisability": "ωB97M-V without its VV10 term, in PySCF, with all electrons in x2c-TZVPPall and diffuse functions. The polarisability is the electronic part alone, from the dipole in small static fields."}, "checks_against_measurements": ["On 1 measured peak cross section of a transition metal's compound, BEB on Hartree–Fock's levels is off by 0.30 Å² (2.0%), but that is too few to judge. BEB on G₀W₀'s levels is off by 9.7%.", "The rates, and the cross sections away from the peak, aren't checked.", "On 23 measured first photoelectron bands of transition metals' compounds (mostly closed shells), G₀W₀ is off by a mean of 0.25 eV (2.6%) and at most 0.7 eV, which passes the limit of 5% that was set beforehand. Their deeper levels aren't checked.", "On 16 measured polarisabilities (of hydrides, halides, three metallocenes and OsO4), ωB97M-V is off by a mean of 0.31 Å³ (3.6%), which passes the limit of 6% that was set beforehand, as do its trends. It had no case like this one, so this counts as unchecked."], "vertical_ionisation_energy_eV": {"ωB97M-V": 5.83, "PBE0-D3(BJ)": 5.87, "r²SCAN-D4": 5.97, "B2GP-PLYP-D3(BJ)": 5.81}, "Hartree–Fock_orbitals_[binding_eV,kinetic_eV,electrons]": [[6.6, 28.2, 1, "moved to the ionisation energy"], [8.9, 32.7, 2], [9.3, 28.4, 2], [9.6, 29.2, 3], [9.9, 29.1, 1], [14.1, 28.4, 2], [14.6, 36.9, 8], [15.2, 40.3, 5], [15.3, 53.8, 2], [15.4, 33.9, 4], [15.4, 66.9, 1], [15.5, 76.5, 2], [16.3, 65.6, 2], [19.5, 26.0, 4], [20.4, 35.6, 8], [26.4, 41.2, 8], [32.1, 38.8, 4], [39.2, 100.1, 2], [42.8, 44.0, 1], [44.3, 42.3, 3], [44.7, 49.1, 2], [80.4, 33.0, 2], [305.9, 435.9, 20], [712.9, 1013.4, 2]], "BEB_cross_section_Å²": {"8 eV": 0.566, "10 eV": 1.42, "12 eV": 3.08, "15 eV": 5.31, "20 eV": 10.4, "30 eV": 18.2, "50 eV": 24.8, "70 eV": 26.3, "100 eV": 25.7, "200 eV": 20.6, "500 eV": 12.2, "1000 eV": 7.42}, "its_peak": {"eV": 75, "Å²": 26.3}, "BEB_rate_coefficient_for_Maxwellian_electrons_m³_per_s": {"kT = 2 eV": {"value": 2e-15, "with_the_methods'_highest_and_lowest_ionisation_energies": [1.8e-15, 2e-15]}, "kT = 3 eV": {"value": 9.6e-15, "with_the_methods'_highest_and_lowest_ionisation_energies": [9.3e-15, 9.6e-15]}, "kT = 5 eV": {"value": 4.5e-14, "with_the_methods'_highest_and_lowest_ionisation_energies": [4.4e-14, 4.5e-14]}, "kT = 10 eV": {"value": 2e-13, "with_the_methods'_highest_and_lowest_ionisation_energies": [1.9e-13, 2e-13]}}, "on_G₀W₀'s_levels": {"G₀W₀_levels_[binding_eV,kinetic_eV,electrons,make-up]": [[5.7, 28.5, 1, "72% Hf 5d"], [8.7, 36.8, 2, "84% C 2p"], [9.1, 30.1, 2, "94% C 2p"], [9.4, 31.1, 3, "82% C 2p"], [9.6, 31.3, 1, "87% C 2p"], [13.1, 36.5, 4, "78% C 2p"], [13.1, 74.1, 4, "81% F 2p"], [13.2, 39.4, 4, "74% C 2p"], [13.3, 44.3, 2, "66% C 2p"], [13.5, 62.7, 2, "52% F 2p, 34% C 2p"], [13.9, 34.8, 6, "71% C 2p, 25% H 1s"], [14.0, 39.3, 2, "62% C 2p, 24% H 1s"], [14.1, 29.9, 2, "79% C 2p"], [17.6, 26.5, 4, "56% C 2p, 30% H 1s"], [18.1, 36.4, 8, "49% C 2p, 25% C 2s"], [22.6, 42.0, 8, "54% C 2s, 29% C 2p"], [27.0, 39.3, 4, "62% C 2s, 24% C 2p"], [33.5, 106.2, 2, "87% F 2s"], [38.7, 43.7, 1, "98% Hf 5p"], [40.4, 43.1, 5, "94% Hf 5p", "DFT's"], [72.3, 33.5, 2, "96% Hf 5s", "DFT's"], [279.9, 435.4, 20, "99% C 1s", "DFT's"], [671.7, 1012.9, 2, "100% F 1s", "DFT's"]], "BEB_cross_section_Å²": {"8 eV": 0.617, "10 eV": 1.62, "12 eV": 3.29, "15 eV": 6.43, "20 eV": 12.6, "30 eV": 21.5, "50 eV": 28.7, "70 eV": 30.1, "100 eV": 29.2, "200 eV": 23.2, "500 eV": 13.6, "1000 eV": 8.27}, "its_peak": {"eV": 72, "Å²": 30.1}, "BEB_rate_coefficient_for_Maxwellian_electrons_m³_per_s": {"kT = 2 eV": 2.2e-15, "kT = 3 eV": 1.1e-14, "kT = 5 eV": 5.3e-14, "kT = 10 eV": 2.3e-13}, "agreement": "Its first level, at 5.71 eV, is 2% below ωB97M-V's vertical ionisation energy without its spin–orbit shift. Its peak is 14% above that on Hartree–Fock's levels, and its rate at kT = 3 eV is 15% above theirs."}, "in_ωB97M-V": {"dipole_moment_D": 2.36, "mean_polarisability_Å³": 20.7}, "atoms_in_ωB97X-D3(BJ)_Å": "Hf 0.000 0.000 0.000; C 0.701 2.370 -0.128; C 1.551 1.675 -1.017; C 2.362 0.792 -0.253; C 2.016 0.956 1.111; C 0.967 1.915 1.198; H -0.066 3.090 -0.414; H 1.570 1.782 -2.102; H 3.125 0.121 -0.649; H 2.465 0.428 1.952; H 0.511 2.291 2.113; C -1.019 -2.255 -0.126; C -1.311 -1.779 1.172; C -0.086 -1.648 1.881; C 0.961 -2.060 1.018; C 0.394 -2.413 -0.240; H -1.746 -2.417 -0.922; H -2.301 -1.531 1.556; H 0.024 -1.308 2.911; H 2.021 -2.088 1.267; H 0.931 -2.810 -1.101; F -1.524 0.571 -1.079", "run_times": ["ωB97X-D3(BJ) relaxations of a neutral species, with its vibrations, and its single points in four functionals and with spin–orbit coupling, and its ions at that structure, its Hartree–Fock orbitals and its dipole in small fields, in PySCF (22 atoms): 2,170 s on 16 vCPUs (Intel Xeon).", "ωB97X-D3(BJ) single points of a neutral and its cation, with the neutral's Hartree–Fock orbitals and G0W0 levels, in PySCF (22 atoms): 406 s on 16 vCPUs (AMD EPYC)."]}